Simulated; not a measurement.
{"formula": "TaMn4Ga", "space_group": "F-43m", "property": "relaxed structure and formation energy", "method": {"name": "r²SCAN", "program": "dft", "known_error": "On magnetic metals in our tests, it missed measured formation enthalpies by 0.08 eV per atom and volumes by 2% on average. Its competing phases and elements may have used any of our builds. Put on one zero, their energies agreed within 0.13 meV per atom in nine of ten, but about one magnetic run in fifty ended in another state."}, "notes": ["A learned potential took the relaxation's first steps, and DFT finished it. No distortion of lower symmetry was looked for, except any that an order of spins or orbitals brings, so the crystal may be unstable against one.", "The values with spin–orbit coupling rest on a further run, with no atom moved and the spins started along c. All the others leave it out.", "The hull is built from a list of measured and predicted phases of these elements, in the same method. Most of those were relaxed by a learned potential and then loosely by DFT, which in a few left the potential's cell as it was.", "In our tests the cohesive energies of 22 transition metals missed by 0.4 eV per atom on average, and a compound carries its elements' errors in proportion.", "The states at the Fermi level are averaged over about 0.1 eV.", "The formation energy is relative to bcc Ta, antiferromagnetic δ-Mn (lower in r²SCAN than its usual form) and α-Ga.", "Our list of phases has no other structure of this formula, so none was compared.", "r²SCAN can give a metal moments that are too large, or that the real one lacks, and can choose the wrong order."], "caution": "Some of these results are doubtful; see the notes after them.", "values": {"formation_energy_eV_per_atom": -0.001, "energy_above_hull_meV_per_atom": 158, "cohesive_energy_eV_per_atom": 3.95, "band_gap_eV": 0.0, "states_at_fermi_level_per_eV_per_atom": 0.73, "unenhanced_sommerfeld_coefficient_mJ_per_K2_per_mol_of_atoms": 1.72, "density_g_per_cm3": 9.79, "volume_Å3_per_atom": 13.29, "magnetic_order": "antiferromagnetic", "kind_of_order_is_decided_in_this_method": true, "net_moment_μB_per_formula_unit": 0.0, "formation_energy_with_spin_orbit_eV_per_atom": -0.001, "band_gap_with_spin_orbit_eV": 0.0, "states_at_fermi_level_with_spin_orbit_per_eV_per_atom": 0.73, "dimensions_of_bonding": 3, "is_polar": false, "nearest_neighbours_Å": {"Mn–Mn": 2.39, "Mn–Ga": 2.83, "Ta–Mn": 2.84}, "neighbours": {"Ta": "12 Mn at 2.84 Å and 4 Ga at 2.96 Å", "Mn": "6 Mn (3 at 2.39 and 3 at 2.44 Å), 3 Ga at 2.83 Å and 3 Ta at 2.84 Å [icosahedron]", "Ga": "12 Mn at 2.83 Å and 4 Ta at 2.96 Å"}, "lowest_mixture_of_other_formulas": [{"formula": "Mn3Ga", "space_group": "I4/mmm", "share_of_atoms": 0.667, "formation_energy_eV_per_atom": -0.172, "structure_is_from": "the Materials Project"}, {"formula": "TaMn", "space_group": "Pm-3m", "share_of_atoms": 0.333, "formation_energy_eV_per_atom": -0.131, "structure_is_by_analogy": true}], "energy_above_that_mixture_meV_per_atom": 158}, "structure": {"cell": {"a": 6.833}, "sites": [["Ta", "4a", 0, 0, 0], ["Mn", "16e", 0.6238, 0.6238, 0.6238], ["Ga", "4c", 0.25, 0.25, 0.25]], "relaxed_in": "r²SCAN", "before_relaxation": {"source": "a calculated one from the Alexandria database", "space_group": "F-43m", "cell": {"a": 6.734}, "sites": [["Ta", "4a", 0, 0, 0], ["Mn", "16e", 0.624, 0.624, 0.624], ["Ga", "4c", 0.25, 0.25, 0.25]]}}, "notes_on_the_results": {"notes": ["In its magnetic order, a distortion strains the crystal by up to 0.6% and shifts atoms by up to 0.03 Å, which is averaged out in the structure that is given."]}, "run_times": {"relaxation_and_ground_state": ["The learned potential PET-OMat, first guess at the structure, which DFT may not use (6 atoms): 7 s on 4 vCPUs (Intel Xeon).", "r²SCAN single point, 4 runs (6 atoms, spin-polarised): from 21 s (5×5×5 k-mesh) to 78 s (432 k-points, light settings) on 4 vCPUs (Intel Xeon), summing to 2.7 min.", "r²SCAN relaxation, 2 runs (6 atoms, 8×8×8 k-mesh, spin-polarised): 15 s (4 steps) and 26 s (5 steps) on 4 vCPUs (Intel Xeon).", "r²SCAN relaxation, 3 runs (spin-polarised): from 17 s (6 atoms, 8×8×8 k-mesh, 6 steps) to 31 s (12 atoms, 256 k-points, 8 steps) on 16 vCPUs (Intel Xeon), summing to 71 s.", "r²SCAN single point, 23 runs: from 7 s (6 atoms, 5×5×5 k-mesh, spin-polarised) to 39 s (12 atoms, 216 k-points, spin-polarised, light settings) on 4 vCPUs (Intel Xeon), summing to 8.4 min.", "r²SCAN single point, 3 runs (12 atoms, spin-polarised): from 12 s (216 k-points, light settings) to 21 s (500 k-points) on 16 vCPUs (Intel Xeon), summing to 49 s.", "r²SCAN single point with band energies (12 atoms, 500 k-points, bands at 149 k-points, spin-polarised): 24 s on 16 vCPUs (AMD EPYC).", "r²SCAN single point with density of states (12 atoms, 108 k-points, 864-point k-mesh for the density of states, spin-polarised): 21 s on 16 vCPUs (Intel Xeon).", "r²SCAN+SOC single point with density of states (12 atoms, 108 k-points, 864-point k-mesh for the density of states): 42 s on 16 vCPUs (Intel Xeon).", "Together these used 1.7 vCPU-hours."]}}